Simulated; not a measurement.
{"reaction": "W(NtBu)2F2 → W(NtBu)2F + F", "what": "Loss of F from bis(tert-butylimido)difluorotungsten as a radical, in the gas", "ligands": {"NtBu": "tert-butylimido"}, "about": "Each species is calculated as one uncharged molecule in vacuum, in its lowest form found, whatever its form in a real solid, liquid or vapour. Molecules are chosen to fill series, and some have never been made.", "series": ["Loss of X from W(NtBu)2X2 as a radical, in the gas"], "method": {"program": "The DFT code, in Gaussian basis sets, with all electrons and scalar relativity (X2C).", "structures": "Shapes, conformers and spins were searched with the learned potential OrbMol-v2. The lowest few of each spin were then relaxed in PBE0-D3(BJ), which also gave the harmonic vibrations. That used x2c-TZVPPall on C and H, and the energies' basis on other atoms.", "energies": "Single points on those structures, each with a search for lower electronic states, in x2c-TZVPPall (quadruple zeta from K on) with added diffuse functions, and with no counterpoise correction. Open shells are unrestricted, and so is a singlet where that lowers it. Each species has the spin that is lowest in ωB97M-V, which is the main method. ωB97M(2) is a double hybrid. Its second-order term can fail badly for a partly filled d shell, above all in the first row.", "CCSD(T)": "On restricted Hartree–Fock orbitals, in x2c-TZVPPall, plus MP2's change on going to x2c-QZVPPall with added diffuse functions. Hf to Hg instead have cc-pwCVTZ-PP and cc-pwCVQZ-PP, with core potentials. The valence is correlated, with any shells just under it, and the rest is frozen. It isn't extrapolated to a complete basis.", "thermal_terms": "An ideal gas at 1 bar, of rigid rotors with PBE0-D3(BJ)'s unscaled harmonic vibrations. The entropy of modes under about 100 cm⁻¹ is damped by Grimme's formula. Only one conformer counts, so entropies and free energies of floppy molecules are rough. All the methods share these terms, and the spin–orbit shift.", "charges_and_bond_orders": "Intrinsic charges and spin populations come from the DFT code's own form of intrinsic atomic orbitals, and bond orders are Wiberg–Mayer indices in similar orbitals.", "spin_orbit_coupling": "Its shift is that of self-consistent two-component PBE0, in a triple-zeta basis with spin–orbit core potentials on heavy atoms. A light degenerate radical has its first-order lowering instead, and a free F, Cl or Br atom has its hydride's shift plus that lowering (an atom's from the DFT code's built-in PBE atom)."}, "check_against_measurements": "On 30 measured transition metals' bond enthalpies (nearly all to F, Cl or methyl, and none of them to Zr or Hf), ωB97M-V is off by a mean of 18 kJ/mol (4.8%), and passes the marks that were set beforehand. Its changes between like molecules are 23% off, and 47 of the 49 clear ones have the right sign. The other methods' mean errors are PBE0-D3(BJ) 3.7%, r²SCAN-D4 6.2%, ωB97M(2) 5.3%, CCSD(T) 3.8% on 25. CCSD(T)'s leaves out 1 case with a free Cu atom or opposed spins, withheld by a rule made after this check showed that such values can be far off.", "check_of_the_search": "Of 139 random reactions that were searched again, with 2.5 times the effort and other random starts, 0 of 263 species and 2 of 32 saddles came out over 4 kJ/mol lower. The largest fall in a barrier was 41 kJ/mol (13%). The reaction enthalpies moved by a mean of 0.1 kJ/mol (0.04%). That leaves out 1 whose repeat hadn't ended.", "products_less_reactants": {"enthalpy_at_298_K_kJ_per_mol": {"ωB97M-V": 561.2, "PBE0-D3(BJ)": 558.4, "r²SCAN-D4": 577.1, "ωB97M(2)": 565.7, "CCSD(T)": 562.9}, "agreement": "The 5 values agree on its sign. They span 19 kJ/mol, or 3% of ωB97M-V's.", "its_parts_kJ_per_mol": {"ωB97M-V electronic energy": 568.0, "spin–orbit shift": -2.5, "PBE0-D3(BJ) zero-point energy": -8.5, "heating to 298 K": 4.2}, "PBE0-D3(BJ)_entropy_at_298_K_J_per_mol_K": 165, "ωB97M-V_Gibbs_energy_at_1_bar_kJ_per_mol": {"298 K": 512, "500 K": 479, "700 K": 445}, "D3(BJ)_dispersion's_part_of_PBE0's_value_kJ_per_mol": 5.5}, "the_broken_bond_in_PBE0-D3(BJ)": {"ligand": "F", "distances_Å": {"W–F": 1.872}, "bond_order": 0.68, "relaxed_force_constant_N_per_m": 436, "ligand's_intrinsic_charge_e": -0.51, "ligand's_Bader_charge_e": -0.68, "electronic_energy_to_part_the_unrelaxed_fragments_kJ_per_mol": 590, "their_relaxation_afterwards_kJ_per_mol": {"the rest": -25, "the ligand": 0}}, "ceilings_on_the_rate": {"method": "A rough ceiling, as no path was searched: the equilibrium constant, times the rate at which the two products would rejoin if every collision of hard spheres 5 Å across did so, and at most kT/h. A barrier to rejoining, a change of spin or the need to line up makes the real rate lower, perhaps by powers of ten. It's the forward rate alone, in the high-pressure limit, so a small molecule at a reactor's pressure can be far slower, and a surface far faster. The rates aren't checked against measurements, and an error of 10 kJ/mol changes one 8-fold at 300 °C. The methods share their entropies, whose error can be tenfold too, and isn't in the spread.", "200 °C": {"log10_of_the_rate_per_s": {"ωB97M-V": -43.4, "PBE0-D3(BJ)": -43.1, "r²SCAN-D4": -45.1, "ωB97M(2)": -43.9, "CCSD(T)": -43.5}, "spread_across_methods_in_powers_of_ten": 2.1, "in_ωB97M-V": {"set_by": "the products' parting", "ΔH_kJ_per_mol": 562, "log10_of_the_prefactor_of_exp(−ΔH/RT)_per_s": 18.6}}, "300 °C": {"log10_of_the_rate_per_s": {"ωB97M-V": -32.6, "PBE0-D3(BJ)": -32.3, "r²SCAN-D4": -34.0, "ωB97M(2)": -33.0, "CCSD(T)": -32.7}, "spread_across_methods_in_powers_of_ten": 1.7, "in_ωB97M-V": {"set_by": "the products' parting", "ΔH_kJ_per_mol": 562, "log10_of_the_prefactor_of_exp(−ΔH/RT)_per_s": 18.6}}, "400 °C": {"log10_of_the_rate_per_s": {"ωB97M-V": -25.0, "PBE0-D3(BJ)": -24.8, "r²SCAN-D4": -26.3, "ωB97M(2)": -25.4, "CCSD(T)": -25.2}, "spread_across_methods_in_powers_of_ten": 1.5, "in_ωB97M-V": {"set_by": "the products' parting", "ΔH_kJ_per_mol": 562, "log10_of_the_prefactor_of_exp(−ΔH/RT)_per_s": 18.6}}}, "species": [{"species": "W(NtBu)2F2", "name": "bis(tert-butylimido)difluorotungsten", "formula": "C8H18F2N2W", "spin": "singlet", "starts_relaxed": {"by the learned potential": 32, "by DFT, until clearly higher": 2}, "in_PBE0-D3(BJ)": {"bonds_to_the_centre": [{"ligand": "NtBu", "count": 2, "distances_Å": {"W–N": 1.735}, "bond_order": 1.9, "relaxed_force_constant_N_per_m": 799, "ligand's_intrinsic_charge_e": -0.37}, {"ligand": "F", "count": 2, "distances_Å": {"W–F": 1.872}, "bond_order": 0.68, "relaxed_force_constant_N_per_m": 436, "ligand's_intrinsic_charge_e": -0.51}], "angles_degrees": {"F–W–F": [116], "F–W–N": [108], "N–W–N": [111]}, "centre's_charge_e": {"intrinsic": 1.76, "Bader": 2.74}, "dipole_moment_D": 2.99, "highest_filled_level_eV": -7.11, "orbital_gap_eV": 6.05, "zero_point_energy_kJ_per_mol": 677.8, "entropy_at_298_K_J_per_mol_K": 550, "strongest_harmonic_infrared_bands_[cm⁻¹,km/mol]": [[668, 282], [1308, 438], [3052, 120], [3136, 123], [3140, 115]], "atoms_Å": "W 0.000 0.000 0.000; C 0.365 4.036 0.289; C -0.705 3.051 -0.177; C -1.982 3.238 0.640; C -0.988 3.250 -1.663; N -0.206 1.722 0.042; H 0.023 5.063 0.145; H 0.584 3.887 1.347; H 1.287 3.893 -0.276; H -2.748 2.530 0.323; H -2.368 4.251 0.511; H -1.782 3.075 1.700; H -0.082 3.086 -2.249; H -1.751 2.551 -2.006; H -1.342 4.266 -1.849; C -1.979 -0.553 -3.262; C -2.359 -0.949 -1.837; C -2.720 -2.432 -1.783; C -3.534 -0.108 -1.346; N -1.225 -0.740 -0.981; H -2.816 -0.728 -3.940; H -1.126 -1.140 -3.605; H -1.709 0.503 -3.308; H -3.576 -2.638 -2.427; H -2.973 -2.725 -0.763; H -1.878 -3.040 -2.116; H -3.290 0.954 -1.386; H -3.784 -0.366 -0.316; H -4.413 -0.282 -1.970; F 1.657 -0.355 -0.797; F -0.208 -0.640 1.747"}}, {"species": "W(NtBu)2F", "name": "bis(tert-butylimido)fluorotungsten", "formula": "C8H18FN2W", "spin": "doublet", "⟨S²⟩_in_ωB97M-V": 0.762, "starts_relaxed": {"by the learned potential": 32, "by DFT, until clearly higher": 2}, "in_PBE0-D3(BJ)": {"bonds_to_the_centre": [{"ligand": "NtBu", "count": 2, "distances_Å": {"W–N": 1.744}, "bond_order": 1.92, "relaxed_force_constant_N_per_m": 773, "ligand's_intrinsic_charge_e": -0.4}, {"ligand": "F", "count": 1, "distances_Å": {"W–F": 1.899}, "bond_order": 0.6, "relaxed_force_constant_N_per_m": 394, "ligand's_intrinsic_charge_e": -0.56}], "angles_degrees": {"F–W–N": [123, 124], "N–W–N": [113]}, "centre's_charge_e": {"intrinsic": 1.35, "Bader": 2.2}, "centre's_intrinsic_spin_population": 1.2, "dipole_moment_D": 2.61, "highest_filled_level_eV": -6.88, "orbital_gap_eV": 4.13, "zero_point_energy_kJ_per_mol": 669.3, "entropy_at_298_K_J_per_mol_K": 556, "strongest_harmonic_infrared_bands_[cm⁻¹,km/mol]": [[638, 165], [1306, 408], [3050, 134], [3133, 89], [3136, 141]], "atoms_Å": "W 0.000 0.000 0.000; C 3.462 1.102 -1.848; C 1.984 1.029 -2.226; C 1.788 0.076 -3.404; C 1.464 2.420 -2.584; N 1.233 0.536 -1.110; H 3.833 0.113 -1.574; H 3.604 1.768 -0.996; H 4.056 1.477 -2.685; H 0.734 0.020 -3.676; H 2.358 0.421 -4.269; H 2.130 -0.927 -3.142; H 1.577 3.099 -1.738; H 0.408 2.375 -2.850; H 2.022 2.827 -3.431; C -3.379 1.584 -1.186; C -2.750 0.233 -1.524; C -3.743 -0.893 -1.239; C -2.326 0.204 -2.990; N -1.604 0.060 -0.682; H -3.668 1.618 -0.135; H -2.670 2.391 -1.376; H -4.268 1.748 -1.798; H -3.290 -1.863 -1.454; H -4.043 -0.879 -0.191; H -4.634 -0.783 -1.860; H -1.618 1.008 -3.195; H -3.192 0.327 -3.645; H -1.844 -0.746 -3.227; F 0.360 -0.573 1.774"}}, {"species": "F", "name": "fluorine atom", "formula": "F", "smiles": "[F]", "spin": "doublet", "⟨S²⟩_in_ωB97M-V": 0.752}], "run_times": ["search over shapes, conformers and spins, with the learned potential OrbMol-v2, 2 runs (30 to 31 atoms): 185 to 486 s each on 4 vCPUs (AMD EPYC, Intel Xeon).", "PBE0-D3(BJ) relaxations and vibrations, in the DFT code, 2 runs (30 to 31 atoms): 585 to 876 s each on 16 vCPUs (AMD EPYC).", "single points in four functionals, with PBE0's charges and bond orders, in the DFT code, 2 runs (30 to 31 atoms): 257 to 570 s each on 16 vCPUs (AMD EPYC).", "PBE0-D3(BJ) relaxations and vibrations, in the DFT code (1 atoms): 4 s on 4 vCPUs (AMD EPYC).", "single points in four functionals, with PBE0's charges and bond orders, in the DFT code (1 atoms): 3 s on 4 vCPUs (AMD EPYC).", "PBE0 single points without and with spin–orbit coupling, in the DFT code, 2 runs (30 to 31 atoms): 36 to 148 s each on 16 vCPUs (AMD EPYC).", "CCSD(T) in a triple-zeta basis, and MP2 in a quadruple-zeta one, in the DFT code, 2 runs (30 to 31 atoms): 67 to 452 s each on one H200.", "PBE0 single points without and with spin–orbit coupling, in the DFT code (2 atoms): 3 s on 4 vCPUs (AMD EPYC).", "CCSD(T) in a triple-zeta basis, and MP2 in a quadruple-zeta one, in the DFT code (1 atoms): 4 s on 4 vCPUs (AMD EPYC).", "PBE0-D3(BJ) single points of the two unrelaxed fragments, in the DFT code (30 atoms): 51 s on 8 vCPUs (AMD EPYC)."]}